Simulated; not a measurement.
{"title": "A matched pair for the selective deposition of Ru: Ru(EtCp)₂, with SiMe₃(NEt₂) as the inhibitor, on Ru(0001) and on Si₃N₄", "precursor": "Ru(EtCp)₂ [bis(ethylcyclopentadienyl)ruthenium]", "inhibitor": "SiMe₃(NEt₂) [(diethylamino)trimethylsilane]", "co-reactant": "H₂ [hydrogen]", "series": ["Selective deposition: Ru(EtCp)₂ [bis(ethylcyclopentadienyl)ruthenium], after each inhibitor, on two surfaces. The first is bare Ru(0001), and the second is amorphous Si₃N₄ with 4.3 NH₂ and 4.3 NH per nm²"], "method": "Plane-wave PAW DFT, on periodic slabs. Learned potentials quenched any glass and proposed the poses and paths, and r²SCAN+rVV10 refined the lowest, so it gives the structures, bond lengths and charges. The other functionals' energies are single points on those structures, with hybrids only where the slab has a gap. A lower pose or path may exist, and only a few sorts of first reaction were searched. On a layer those were up to three sorts at what is left of the surface, and one attack on the inhibitor.", "known_errors": "Such calculations failed our test of whether they predict a measured selectivity. A kinetic rule, which we fixed beforehand, turned their energies into a call of growth on one surface, on the other, or with no selectivity. It was right for 22 of 50 published cases (44%), where always saying “no selectivity” is right for 25. Of the 25 selective cases it got 6 and had 3 backwards, and it called 9 of the other 25 selective. Where all the functionals agreed it was right for 19 of 38. On 24 further cases it got 11, as does that same guess. This tests the slabs, the energies and that rule together, and says nothing of any one energy's accuracy. The simpler comparisons of rates that are given here weren't tested themselves, and neither they nor the methods' agreement should be read as a forecast of whether or where a film grows. Each surface is one small, ideal patch, which is taken to stay as it is. A rate is that of the most reactive site that was found, however scarce, so a face with few such sites can seem as reactive as one with many. Steps, grain boundaries, dirt, later reactions, the precursor's decomposition in the gas and the growth of nuclei are left out, so a ratio of first steps' rates isn't a film's selectivity. This method's transition states missed our check against measurements: r²SCAN+rVV10 put 18 of 19, mostly of small molecules on silicon and metals, lower against the gas than experiments do, and was off by 0.38 eV on average (76% of their mean size, or 3.7 decades in a rate at 250 °C), and rev-vdW-DF2 by 0.30 eV (59%). A second check judged r²SCAN+rVV10's mean errors by pass marks that we fixed beforehand. Its measurements are mostly of small molecules, and its desorptions mostly of weakly bound ones, near 200 K. The 55 free-energy barriers to desorption from metals were 22% off, mostly too high, which passes, but is no better than guessing one value for all (rev-vdW-DF2 was 30% off, mostly too low, and misses). Without Au and Ag r²SCAN+rVV10's error is 32%, which would miss. The 31 on bare oxides and graphite were 18% off, which passes (rev-vdW-DF2 was 29% off, and misses). The 20 prefactors of desorption were 1.5 decades off, mostly too high, which only just passes, but is no better than guessing one value for all. The 16 free-energy barriers to a first reaction on metals were 26% off, mostly too low, which misses (rev-vdW-DF2 was 26% off, mostly too low, and misses). The 14 free-energy barriers to a layer's decomposition on metals were 51% off, mostly too high, which misses, and is no better than guessing one value for all (rev-vdW-DF2 was 50% off, and misses). The worst was four times too high, in a perfect layer that left its fragments no free site, and 3 more layers gave no value. The 10 chances that a precursor reacts at a collision were 4.2 decades off, too high in 8, which misses, and is no better than guessing one value for all (rev-vdW-DF2 was 4.0 decades off, too high in 8, and misses). About half of those references are our estimates from the dose that saturates a face, whereas the calculation is for its best site. The 12 chances that H₂ or CH₄ reacts at a collision with a metal were 1.6 decades off, too high in 12, which passes (rev-vdW-DF2 was 1.0 decades off, too high in 10, and passes). The 43 full layers' densities were 27% off, which misses. On metals the outcome was right for 42 of 43 molecules that react on heating, and 18 of 27 that leave whole, which misses. Another 5 of its slowest cases hadn't ended. No rate was checked for a precursor of Mo, Ru or Hf, on a native oxide, or for any precursor on a layer. The Si₃N₄ slab isn't in its lowest form. The values here count from the slab as it was prepared, unless they say otherwise.", "definitions": "Energies are electronic ones, in eV, with no zero-point term. A binding energy, a top and a reaction energy count from the surface and the molecule apart, and are negative where they lie lower. A reaction's top is its highest saddle, or what stands in for one, and its products may lie higher still. Its barrier is that top above the whole molecule's bound state, as it's given. No barrier was searched between that state and the gas or a path's start, so the desorption barrier is taken as the binding's size. A reaction's values are those of the site where its path was followed, and its product may lie lower at another. A table of the fastest reaction's rates takes each method's own fastest at each temperature. But on a layer each reaction's way in from the gas was followed too, and gives the top where it's the harder step. A layer's loss counts from the intact layer, with any co-reactant apart. It's that of one of the better-held molecules, so a weaker one may go sooner, and the last ones later. A method that has no value for it is given r²SCAN+rVV10's in the fates. Those and the uptakes are a freshly dosed layer's, before any co-reactant. A star marks what is bound to the surface, and ·H a molecule or ligand that has taken up a hydrogen.", "rates": {"about": "Rates are by transition-state theory, from each named method's energies on r²SCAN+rVV10's structures, with a value for each temperature. The spread is the range of the methods' logarithms. rev-vdW-DF2 and optB88-vdW are close kin, so their agreement shows little. Gases are ideal, with their translation, rigid rotation, symmetry number and spin. Calculated vibrations are r²SCAN+rVV10's harmonic ones, of the whole molecule and of the surface's light atoms that it engages. A small imaginary one counts as real, and any under 50 cm⁻¹ is raised to that. Estimated vibrations come from a rule of ours, which turns a gas's rigid motions into soft vibrations and is fitted to calculated ones, so their prefactors are only typical ones. On 919 calculated states, most of them outside that fit, it misses the free energy's thermal part by 12% on average (about 13-fold in a rate at 280 °C), and by far more with bulky ligands, so it's shifted to match a like calculated state where there is one. For a bulky precursor that is bonded or reacting on an insulator's layer, that shift instead comes from fits of ours to how tightly its structure is held, made on about 4,000 calculated states. With each face left out in turn, they miss those states' thermal part by 5% on average (about threefold in a rate at 250 °C). They're less sure in the most crowded states, and at a top that is no saddle. On a conductor's layer the same fits are used, and are less sure, since they were made on insulators. They're corrected there by half of their mean miss on the clean face, for that precursor or else for others. Every site is taken to cover 0.2 nm², to match the calculated one, to ignore its neighbours and to trap each molecule that strikes it while it's empty. Desorption follows from that by detailed balance. “At once” marks a constant over kT/h, about 10¹³ s⁻¹, where this theory fails and no spread is given. A reaction's rate is how fast an unreacted site is converted for good, if that were its only reaction. A product can fall back until its by-product leaves, or until a further step uses it up, which is assumed to take a second. Only the time that a site spends unreacted is counted, so a rate can exceed that step's. A layer's group that leaves as a molecule counts as lost only once it's in the gas. An H atom that splits off an arriving molecule on a metal is assumed not to return. The rate includes the wait for a molecule, so it can't exceed the collisions, and methods that all reach that limit may still differ on the barrier. Tunnelling, other conformers and a weakly bound molecule's free gliding are left out, so the spread isn't the whole error. These are single steps on an ideal face, and not rates of growth.", "celsius": [150, 250, 350], "pressures_Pa": {"precursor": 10, "inhibitor": 100, "co-reactant": 100}}, "surfaces": {"Ru(0001)": {"is": "bare Ru(0001)", "work_function_eV": {"r²SCAN+rVV10": 5.15}}, "Si₃N₄": {"is": "amorphous Si₃N₄ with 4.3 NH₂ and 4.3 NH per nm²", "note": "This is one patch of 1.2 nm² of one glass, whose sites differ from each other and from other patches'. Its top has tetrahedra that share an edge, which may be unusually reactive.", "slab's_band_edges_from_the_vacuum_eV": {"r²SCAN+rVV10": {"highest_filled": -4.53, "lowest_empty": -0.76}, "HSE06-D3(BJ)": {"highest_filled": -5.15, "lowest_empty": -0.75}}}}, "precursor_on_the_clean_surfaces": {"Ru(0001)": {"cell": "1.01 nm², 64 atoms before the gas, 3×3 k-points and 510 eV", "doubts": ["Some of these results are doubtful; see the notes after them."], "whole_molecule": {"held_by": "3 bonds between its Ru and the face's Ru and 5 bonds between its C and the face's Ru", "shortest_distances_Å": {"its Ru to the face's Ru": 2.56, "its C to the face's Ru": 2.14}, "its_most_stretched_bond": "Ru–C, by 114%", "bader_charge_of_the_bound_molecule_e": -0.38, "binding_energy_eV": {"r²SCAN+rVV10": -3.15, "rev-vdW-DF2": -2.7, "optB88-vdW": -2.62, "spread": "0.53 eV (17%)"}, "vibrations": "calculated", "desorption": {"log10_prefactor_per_second_at_250_C": 18.1, "log10_rate_constant_per_second": {"r²SCAN+rVV10": [-20.3, -13.0, -8.0], "rev-vdW-DF2": [-15.0, -8.6, -4.3], "optB88-vdW": [-14.0, -7.9, -3.7], "spread": [6.3, 5.1, 4.3]}}}, "fastest_reaction_by_r²SCAN+rVV10_at_250_C": {"equation": "Ru(EtCp)₂ → C₁₄H₁₇Ru* + H*, by C–H scission", "doubts": ["Its top is the highest structure on the lowest way through all that DFT's search calculated, and may be no true saddle.", "Some of these results are doubtful; see the notes after them."], "sort": "scission of one of its C–H bonds", "lengths_at_its_top_Å": {"C–H, parting": 1.44}, "bader_charge_of_the_gas's_atoms_at_its_end_e": -0.59, "barrier_eV": {"r²SCAN+rVV10": 0.21, "rev-vdW-DF2": 0.18, "optB88-vdW": 0.22, "spread": "0.04 eV (19%)"}, "reaction_energy_eV": {"r²SCAN+rVV10": -3.94, "rev-vdW-DF2": -3.44, "optB88-vdW": -3.31, "spread": "0.63 eV (16%)"}, "vibrations": "calculated", "log10_prefactor_per_second_at_250_C": 13.0, "notes_on_the_results": {"doubts": ["An approximate top stands in for its transition state, so its rate is rough.", "On its path the molecule comes near its periodic image, so the values include that contact."]}}, "log10_rate_of_the_fastest_reaction_per_site_per_second": {"r²SCAN+rVV10": [4.2, 4.1, 4.1], "rev-vdW-DF2": [4.2, 4.1, 4.1], "optB88-vdW": [4.2, 4.1, 4.1], "spread": [0.0, 0.0, 0.0]}, "other_reactions": [{"equation": "Ru(EtCp)₂ → Ru(EtCp)* + EtCp*", "no_result": "DFT followed it, but its top, its product or its rate was unsound, so its values are left out. As calculated it wasn't clearly faster than those that are given, though it might be."}], "notes_on_the_results": {"doubts": ["The bound molecule comes within 2.3 Å of its periodic image, so its energy includes that contact.", "The bound molecule has a bond far longer than in the gas (Ru–C, by 114%), so it's only loosely called whole. Its binding, and the barriers that count from it, are those of a molecule that has already opened or partly come apart."]}}, "Si₃N₄": {"cell": "1.16 nm², 105 atoms before the gas, 1×1 k-points and 510 eV", "doubts": ["Some of these results are doubtful; see the notes after them."], "whole_molecule": {"held_by": "no bond or hydrogen bond, going by distances", "shortest_distances_Å": {"its H to the face's Si": 2.65}, "bader_charge_of_the_bound_molecule_e": -0.01, "binding_energy_eV": {"r²SCAN+rVV10": -0.91, "rev-vdW-DF2": -0.8, "optB88-vdW": -1.08, "HSE06-D3(BJ)": -1.05, "ωB97M-V": -1.04, "spread": "0.28 eV (31%)"}, "vibrations": "calculated", "desorption": {"log10_prefactor_per_second_at_250_C": 17.6, "log10_rate_constant_per_second": {"r²SCAN+rVV10": [8.0, 9.8, 11.0], "rev-vdW-DF2": [9.3, 10.9, 12.0], "optB88-vdW": [6.0, 8.2, 9.7], "HSE06-D3(BJ)": [6.3, 8.5, 9.9], "ωB97M-V": [6.5, 8.6, 10.0], "spread": [3.3, 2.7, 2.3]}}}, "fastest_reaction_by_r²SCAN+rVV10_at_250_C": {"equation": "N–H* + Ru(EtCp)₂ → N–Ru(EtCp)* + EtCpH", "doubts": ["Some of these results are doubtful; see the notes after them."], "sort": "exchange of its EtCp with the face's N–H", "lengths_at_its_top_Å": {"N–H, parting": 1.43, "H–C, forming": 1.29, "Ru–N, forming": 2.11}, "barrier_eV": {"r²SCAN+rVV10": 2.53, "rev-vdW-DF2": 2.42, "optB88-vdW": 2.37, "HSE06-D3(BJ)": 2.73, "ωB97M-V": 3.03, "spread": "0.66 eV (26%)"}, "reaction_energy_with_the_by_product_in_the_gas_eV": {"r²SCAN+rVV10": 1.74, "rev-vdW-DF2": 1.67, "optB88-vdW": 1.47, "HSE06-D3(BJ)": 1.69, "ωB97M-V": 1.82, "spread": "0.35 eV (20%)"}, "desorption_barrier_of_the_by_product_eV": {"r²SCAN+rVV10": 0.66, "rev-vdW-DF2": 0.56, "optB88-vdW": 0.74, "HSE06-D3(BJ)": 0.54, "ωB97M-V": 0.48, "spread": "0.26 eV (39%)"}, "vibrations": "calculated", "log10_prefactor_per_second_at_250_C": 12.3, "notes_on_the_results": {"doubts": ["A stretch of its way has no located saddle, and a higher one may lie there.", "A path with a saddle 0.18 eV lower was passed over, for its poorer product or its other stages."]}}, "log10_rate_of_the_fastest_reaction_per_site_per_second": {"r²SCAN+rVV10": [-20.0, -16.4, -14.0], "rev-vdW-DF2": [-20.1, -16.5, -14.1], "optB88-vdW": [-16.2, -13.4, -11.4], "HSE06-D3(BJ)": [-20.8, -17.1, -14.5], "ωB97M-V": [-24.4, -20.1, -17.0], "spread": [8.2, 6.7, 5.6]}, "notes_on_the_results": {"doubts": ["The bound molecule comes within 2.7 Å of its periodic image, so its energy includes that contact."]}}}, "inhibitor_on_the_clean_surfaces": {"Ru(0001)": {"cell": "1.01 nm², 64 atoms before the gas, 3×3 k-points and 510 eV", "whole_molecule": {"held_by": "no bond or hydrogen bond, going by distances", "shortest_distances_Å": {"its H to the face's Ru": 2.09}, "its_most_stretched_bond": "Si–N, by 5%", "bader_charge_of_the_bound_molecule_e": 0.03, "binding_energy_eV": {"r²SCAN+rVV10": -1.35, "rev-vdW-DF2": -0.97, "optB88-vdW": -1.05, "spread": "0.38 eV (28%)"}, "vibrations": "calculated", "desorption": {"log10_prefactor_per_second_at_250_C": 19.0, "log10_rate_constant_per_second": {"r²SCAN+rVV10": [3.0, 6.1, 8.1], "rev-vdW-DF2": [7.5, 9.7, 11.2], "optB88-vdW": [6.5, 8.9, 10.5], "spread": [4.5, 3.6, 3.1]}}}, "fastest_reaction_by_r²SCAN+rVV10_at_250_C": {"equation": "SiMe₃(NEt₂) → C₇H₁₈NSi* + H*, by C–H scission", "doubts": ["Some of these results are doubtful; see the notes after them."], "sort": "scission of one of its C–H bonds", "lengths_at_its_top_Å": {"C–H, parting": 1.43}, "bader_charge_of_the_gas's_atoms_at_its_end_e": -0.61, "barrier_eV": {"r²SCAN+rVV10": 0.35, "rev-vdW-DF2": 0.41, "optB88-vdW": 0.56, "spread": "0.21 eV (60%)"}, "top_eV": {"r²SCAN+rVV10": -1.0, "rev-vdW-DF2": -0.56, "optB88-vdW": -0.49, "spread": "0.51 eV (51%)"}, "reaction_energy_eV": {"r²SCAN+rVV10": -2.11, "rev-vdW-DF2": -1.62, "optB88-vdW": -1.49, "spread": "0.62 eV (29%)"}, "vibrations": "calculated", "log10_prefactor_per_second_at_250_C": 11.9, "notes_on_the_results": {"doubts": ["Its reaction energy is that of a lower form of the product, to which no way was calculated."]}}, "log10_rate_of_the_fastest_reaction_per_site_per_second": {"r²SCAN+rVV10": [5.3, 5.3, 5.2], "rev-vdW-DF2": [5.3, 4.6, 3.6], "optB88-vdW": [5.1, 4.0, 3.1], "spread": [0.2, 1.3, 2.1]}, "other_reactions": [{"equation": "SiMe₃(NEt₂) → SiMe₃* + NEt₂*", "doubts": ["Some of these results are doubtful; see the notes after them."], "r²SCAN+rVV10": {"reaction_energy_eV": -2.29}, "notes_on_the_results": {"doubts": ["No path was found.", "On its path the molecule comes near its periodic image, so the values include that contact."]}}]}, "Si₃N₄": {"cell": "1.16 nm², 105 atoms before the gas, 1×1 k-points and 510 eV", "whole_molecule": {"held_by": "1 hydrogen bond between its N and the face's H", "shortest_distances_Å": {"its N to the face's H": 2.25}, "bader_charge_of_the_bound_molecule_e": 0.0, "binding_energy_eV": {"r²SCAN+rVV10": -0.8, "rev-vdW-DF2": -0.72, "optB88-vdW": -0.99, "HSE06-D3(BJ)": -0.87, "ωB97M-V": -0.92, "spread": "0.27 eV (34%)"}, "vibrations": "calculated", "desorption": {"log10_prefactor_per_second_at_250_C": 18.1, "log10_rate_constant_per_second": {"r²SCAN+rVV10": [9.8, 11.4, 12.5], "rev-vdW-DF2": [10.9, 12.3, "at once"], "optB88-vdW": [7.6, 9.6, 11.0], "HSE06-D3(BJ)": [9.0, 10.8, 11.9], "ωB97M-V": [8.5, 10.4, 11.6], "spread": [3.3, 2.7, null]}}}, "fastest_reaction_by_r²SCAN+rVV10_at_250_C": {"equation": "N–H* + SiMe₃(NEt₂) → N–SiMe₃* + HNEt₂", "sort": "exchange of its NEt₂ with the face's N–H", "lengths_at_its_top_Å": {"N–H, parting": 1.76, "H–N, forming": 1.05, "Si–N, forming": 2.27}, "barrier_eV": {"r²SCAN+rVV10": 1.48, "rev-vdW-DF2": 1.43, "optB88-vdW": 1.48, "HSE06-D3(BJ)": 1.47, "ωB97M-V": 1.54, "spread": "0.11 eV (7%)"}, "top_eV": {"r²SCAN+rVV10": 0.68, "rev-vdW-DF2": 0.71, "optB88-vdW": 0.49, "HSE06-D3(BJ)": 0.6, "ωB97M-V": 0.63, "spread": "0.22 eV (32%)"}, "reaction_energy_with_the_by_product_in_the_gas_eV": {"r²SCAN+rVV10": -0.35, "rev-vdW-DF2": -0.29, "optB88-vdW": -0.4, "HSE06-D3(BJ)": -0.5, "ωB97M-V": -0.41, "spread": "0.21 eV (60%)"}, "the_same_with_the_product_settled_to_a_lower_form_which_the_rates_do_not_use_eV": {"r²SCAN+rVV10": -0.5, "rev-vdW-DF2": -0.45, "optB88-vdW": -0.54, "HSE06-D3(BJ)": -0.62, "ωB97M-V": -0.54, "spread": "0.17 eV (34%)"}, "desorption_barrier_of_the_by_product_eV": {"r²SCAN+rVV10": 0.63, "rev-vdW-DF2": 0.57, "optB88-vdW": 0.76, "HSE06-D3(BJ)": 0.66, "ωB97M-V": 0.7, "spread": "0.19 eV (30%)"}, "vibrations": "calculated", "log10_prefactor_per_second_at_250_C": 10.7}, "log10_rate_of_the_fastest_reaction_per_site_per_second": {"r²SCAN+rVV10": [-11.6, -9.8, -8.6], "rev-vdW-DF2": [-12.0, -10.2, -8.9], "optB88-vdW": [-9.3, -8.0, -7.1], "HSE06-D3(BJ)": [-10.6, -9.0, -7.9], "ωB97M-V": [-11.0, -9.4, -8.2], "spread": [2.7, 2.2, 1.8]}}}, "inhibitor_layers": {"Ru(0001)": {"form": "a layer of SiC₇H₁₈N from SiMe₃(NEt₂), held by C–Ru and N–Ru bonds (SiMe₃(NEt₂) → SiC₇H₁₈N* + ½ H₂)", "molecules_in_the_cell": 3, "molecules_per_nm2": 1.9, "height_Å": 5.5, "bonds_to_the_face": {"C–Ru": {"for_each_molecule": 3.0, "mean_Å": 2.31}, "N–Ru": {"for_each_molecule": 0.3, "mean_Å": 2.38}}, "share_of_the_face_hidden_from_above": 0.9, "widest_opening_from_above_Å": 1.5, "widest_opening_with_one_missing_Å": 6.6, "loss_by_heat": {"equation": "C₇H₁₈NSi* → CH₂* + C₆H₁₆NSi*", "doubts": ["Only the scission of one of each molecule's Si–C bonds was searched. Its other bonds may part far sooner.", "Some of these results are doubtful; see the notes after them."], "top_eV": {"r²SCAN+rVV10": 0.26, "rev-vdW-DF2": 0.25, "optB88-vdW": 0.35, "spread": "0.10 eV (38%)"}, "reaction_energy_eV": {"r²SCAN+rVV10": -0.22, "rev-vdW-DF2": -0.13, "optB88-vdW": 0.03, "spread": "0.25 eV (114%)"}, "vibrations": "calculated and estimated", "log10_rate_of_crossing_its_top_per_molecule_per_second": {"r²SCAN+rVV10": [10.0, 10.6, 11.0], "rev-vdW-DF2": [10.1, 10.6, 11.0], "optB88-vdW": [9.0, 9.7, 10.2], "spread": [1.1, 0.9, 0.8]}, "notes_on_the_results": {"doubts": ["By r²SCAN+rVV10 at 250 °C its product mostly falls back, so its rate of crossing is an upper limit on its decomposing by this path.", "In C₇H₁₈NSi* → CH₂* + C₆H₁₆NSi* nothing was followed to the gas. Its products lie where the path ended, which may be far above their lowest places. So the molecule may decompose nearly as fast as it crosses that top."]}}}, "Si₃N₄": {"no_layer": "No layer was built, since by r²SCAN+rVV10 the whole molecule leaves within a second even at 100 °C, and no reaction that was found would leave a lasting product within an hour at 1 kPa and up to 400 °C."}}, "precursor_on_a_full_layer": {"Ru(0001)": {"note": "These take the layer as given, though r²SCAN+rVV10 doesn't show it to stay at 150 or 250 or 350 °C.", "cell": "1.57 nm², with 181 atoms in the slab and its layer, 2×2 k-points and a cutoff of 510 eV", "not_searched": ["The clean face's reaction Ru(EtCp)₂ → Ru(EtCp)* + EtCp* wasn't searched here."], "whole_molecule": {"held_by": "no bond or hydrogen bond, going by distances", "shortest_distances_Å": {"its H to an inhibitor's H": 2.1}, "height_of_its_Ru_above_the_undisturbed_layer's_highest_heavy_atom_Å": 3.0, "bader_charge_of_the_bound_molecule_e": 0.0, "binding_energy_eV": {"r²SCAN+rVV10": -0.66, "rev-vdW-DF2": -0.55, "optB88-vdW": -0.81, "spread": "0.26 eV (39%)"}, "vibrations": "estimated", "desorption": {"log10_prefactor_per_second_at_250_C": 18.2, "log10_rate_constant_per_second": {"r²SCAN+rVV10": [11.7, 13.0, "at once"], "rev-vdW-DF2": ["at once", "at once", "at once"], "optB88-vdW": [9.9, 11.5, 12.6]}}}, "fastest_reaction_by_r²SCAN+rVV10_at_250_C": {"equation": "Ru(EtCp)₂ → C₁₄H₁₇Ru* + H*, by C–H scission", "doubts": ["Some of these results are doubtful; see the notes after them."], "sort": "scission of one of its C–H bonds", "lengths_at_its_top_Å": {"C–H, parting": 1.59}, "barrier_eV": {"r²SCAN+rVV10": 1.11, "rev-vdW-DF2": 1.29, "optB88-vdW": 1.34, "spread": "0.23 eV (21%)"}, "reaction_energy_eV": {"r²SCAN+rVV10": -0.42, "rev-vdW-DF2": 0.0, "optB88-vdW": -0.18, "spread": "0.42 eV (100%)"}, "vibrations": "estimated", "log10_prefactor_per_second_at_250_C": 12.5, "notes_on_the_results": {"doubts": ["By r²SCAN+rVV10 at 250 °C its H could return within a second, so its rate holds only if that H is carried off.", "The search moved inhibitors by up to 1.6 Å across the face, and the energies include that. No barrier to those moves was calculated, so the layer may block more than this shows."]}}, "log10_rate_of_the_fastest_reaction_per_site_per_second": {"r²SCAN+rVV10": [-5.9, -5.1, -4.6], "rev-vdW-DF2": [-9.2, -7.8, -6.9], "optB88-vdW": [-6.8, -5.9, -5.2], "spread": [3.3, 2.7, 2.3]}}}, "precursor_on_a_layer_with_one_molecule_missing": {"Ru(0001)": {"note": "These take the layer as given, though r²SCAN+rVV10 doesn't show it to stay at 150 or 250 or 350 °C.", "cell": "1.57 nm², with 154 atoms in the slab and its layer, 2×2 k-points and a cutoff of 510 eV", "doubts": ["Some of these results are doubtful; see the notes after them."], "not_searched": ["No further reaction was searched, since in the learned potential the precursor reacts freely with the face itself."], "whole_molecule": {"held_by": "bonding of its Ru to the face's Ru and bonding of its C to the face's Ru", "shortest_distances_Å": {"its Ru to the face's Ru": 2.5, "its C to the face's Ru": 2.15}, "height_of_its_Ru_above_the_undisturbed_layer's_highest_heavy_atom_Å": -2.5, "bader_charge_of_the_bound_molecule_e": -0.48, "binding_energy_eV": {"r²SCAN+rVV10": -2.37, "rev-vdW-DF2": -2.11, "optB88-vdW": -2.33, "spread": "0.26 eV (11%)"}, "vibrations": "estimated", "desorption": {"log10_prefactor_per_second_at_250_C": 18.9, "log10_rate_constant_per_second": {"r²SCAN+rVV10": [-9.1, -3.8, -0.1], "rev-vdW-DF2": [-6.0, -1.2, 2.0], "optB88-vdW": [-8.6, -3.3, 0.2], "spread": [3.1, 2.6, 2.1]}}}, "fastest_reaction_by_r²SCAN+rVV10_at_250_C": {"equation": "Ru(EtCp)₂ → C₁₄H₁₇Ru* + H*, by C–H scission", "doubts": ["Some of these results are doubtful; see the notes after them."], "sort": "scission of one of its C–H bonds", "lengths_at_its_top_Å": {"C–H, parting": 1.45}, "barrier_eV": {"r²SCAN+rVV10": 0.82, "rev-vdW-DF2": 0.82, "optB88-vdW": 0.98, "spread": "0.16 eV (20%)"}, "top_eV": {"r²SCAN+rVV10": -1.56, "rev-vdW-DF2": -1.29, "optB88-vdW": -1.35, "spread": "0.27 eV (17%)"}, "reaction_energy_eV": {"r²SCAN+rVV10": -2.36, "rev-vdW-DF2": -1.98, "optB88-vdW": -2.02, "spread": "0.38 eV (16%)"}, "vibrations": "estimated", "log10_prefactor_per_second_at_250_C": 12.1, "notes_on_the_results": {"doubts": ["By r²SCAN+rVV10 at 250 °C its H could return within a second, so its rate holds only if that H is carried off.", "Its saddle wasn't followed down to the reactants and the products.", "The search moved inhibitors by up to 2.4 Å across the face, and the energies include that. No barrier to those moves was calculated, so the layer may block more than this shows."]}}, "log10_rate_of_the_fastest_reaction_per_site_per_second": {"r²SCAN+rVV10": [3.8, 4.1, 4.1], "rev-vdW-DF2": [3.8, 4.1, 4.1], "optB88-vdW": [2.1, 3.8, 4.1], "spread": [1.7, 0.3, 0.0]}, "notes_on_the_results": {"doubts": ["The search moved inhibitors by up to 1.5 Å across the face, and the energies include that. No barrier to those moves was calculated, so the layer may block more than this shows."]}}}, "comparison": {"about": "These are calculated steps on ideal slabs, and no forecast of whether or where a film grows, even where the methods agree. A rule that we built on such steps called 22 of 50 published cases of selective deposition rightly (44%), where always saying “no selectivity” gets 25. What follows comes from the same states as the rates above. The precursor's uptake is how often an empty site gains it for at least a second. Where the bound molecule stays that long, every collision is assumed to count, less any that a calculated saddle before that state turns back. Otherwise it's the collisions times the chance of its likeliest reaction that leaves its central atom there. It has a range where a product can fall back or carry that atom off, or where the whole molecule, if it ignored its neighbours, would fill most sites but leaves within a second, as the further step that uses that state up takes a second or no time. Where r²SCAN+rVV10 has a by-product leave within that second, its calculated exit is the further step, and gives no range. By our own criterion the inhibitor stays where a lone molecule takes the layer's form within 100 s at 100 Pa, and then can't return to the gas within a second. A form that loses an H to a metal, or an acidic one to a bare metallic nitride's N or a metal's adsorbed O (whose hop to the metal is assumed), stays instead unless it's over 0.2 eV uphill in free energy, with that H adsorbed or gone as H₂ at 0.1 Pa, and always where we lack the H's energy. The layer is then taken to be complete, unless heat removes one of its molecules, or takes one over the top of a scission on a metal (other than a β hydrogen's), within a second, which may only thin it, and the precursor then has no rate. Nor has it where a form that wouldn't last crosses such a top, or loses one of two fragments other than H, sooner than it returns to the gas. Otherwise, where no form stays the surface is taken to be clean, though a few molecules may still break there, and where only another form does, whose layer wasn't calculated, the precursor has no rate. A layer is full by our own cut-off on what a further molecule gains, and a missing molecule's site is as it was before the inhibitor came. Further bonds, cross-links and reactions of a molecule's leftover ligands are left out, and only a few sorts of loss were searched. A form that has given off a by-product is assumed not to return, though on a hydroxylated oxide it might, by taking a neighbouring OH's proton.", "the_inhibitor's_fate": {"Ru(0001)": {"note": "These leave out a possible way of decomposing, which wasn't searched.", "r²SCAN+rVV10": ["thins or decomposes", "thins or decomposes", "thins or decomposes"], "rev-vdW-DF2": ["thins or decomposes", "thins or decomposes", "thins or decomposes"], "optB88-vdW": ["thins or decomposes", "thins or decomposes", "thins or decomposes"]}, "Si₃N₄": {"r²SCAN+rVV10": ["reacts too slowly to stay", "reacts too slowly to stay", "reacts too slowly to stay"], "rev-vdW-DF2": ["reacts too slowly to stay", "reacts too slowly to stay", "reacts too slowly to stay"], "optB88-vdW": ["reacts too slowly to stay", "reacts too slowly to stay", "reacts too slowly to stay"], "HSE06-D3(BJ)": ["reacts too slowly to stay", "reacts too slowly to stay", "reacts too slowly to stay"], "ωB97M-V": ["reacts too slowly to stay", "reacts too slowly to stay", "reacts too slowly to stay"]}}, "log10_of_the_precursor's_uptake_on_Ru(0001)_over_that_on_Si₃N₄": {"without the inhibitor": {"r²SCAN+rVV10": [24.2, 20.6, 18.1], "rev-vdW-DF2": [24.3, 20.7, 18.2], "optB88-vdW": [20.4, 17.5, 15.5], "spread": [3.9, 3.2, 2.7]}}, "at_250_C": {"the inhibitor": "By r²SCAN+rVV10, on Ru(0001) the inhibitor thins or decomposes, and on Si₃N₄ it reacts too slowly to stay. On Ru(0001) heat breaks up a better-held molecule of the layer in very roughly 10^-11 s (C₇H₁₈NSi* → CH₂* + C₆H₁₆NSi*, -0.2 eV), though its fragments may rejoin. What that leaves can differ from the calculated gap.", "without the inhibitor": "By r²SCAN+rVV10, on Ru(0001) the precursor binds by 3.2 eV and stays, and is assumed to be taken up at every collision, which is an upper limit, as any barrier on its way in is left out. On Ru(0001) its bound state already has a bond far longer than in the gas, and so is partly reacted. On Si₃N₄ the precursor is taken up by reacting (N–H* + Ru(EtCp)₂ → N–Ru(EtCp)* + EtCpH), at under 10^-10 s⁻¹. On Si₃N₄ part of that reaction's way has no calculated top, so the rate may be too high. On Si₃N₄ that reaction may have an easier way than the one that is given, so the rate may be too low. Its calculated uptake is at least tenfold faster on Ru(0001) by all 3 methods."}}, "run_times": {"about": "Measured hours of all the calculations that this pair draws on, most of which other records share. A card is a GPU.", "programs": ["dft", "dft", "PET-MAD-S 1.6.0", "simple-dftd3 1.7"], "r²SCAN+rVV10": {"core_hours": 2502.18, "card_hours": 0.31}, "rev-vdW-DF2": {"core_hours": 205.67}, "optB88-vdW": {"core_hours": 248.3}, "HSE06-D3(BJ)": {"core_hours": 0.16, "card_hours": 0.07}, "ωB97M-V": {"core_hours": 0.46, "card_hours": 0.11}, "searches, and other runs": {"core_hours": 474.16, "card_hours": 0.17}}}